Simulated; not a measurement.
{"formula": "KPb2Cl5", "space_group": "P2_1/c", "property": "a calculation that gave no result", "of": "the electronic and static permittivities, Born charges and optical vibrations at Γ", "method": {"name": "the dielectric response, starting from the crystal as relaxed in HSE06+D3", "program": "our DFT code", "in_general": "Perturbation theory gives the electronic permittivity and Born charges, without dispersion corrections. Where it can't take the ground state's functional, the crystal is relaxed in another. Harmonic vibrations give the ions' part. Against measurements, r²SCAN's electronic permittivity was typically 5% off (HSE06's 2%), at worst 31% high or 66% low, and the top frequency 3%. Across 120 crystals, r²SCAN's static permittivity was typically 4% off below 20, and 21% above. Our DFT code gives the electrons' response and force constants. A repeat uses VASP. Our own scripts take slopes where VASP gives only forces or Berry phases, impose symmetry and sum rules, find the modes, and apply Gonze and Lee's formulas."}, "notes": ["Its times may leave out other runs that it had begun."], "structure": {"cell": {"a": 8.765, "b": 7.835, "c": 12.39, "beta": 89.99}, "sites": [["K", "4e", 0.0092, 0.0508, 0.33], ["Pb", "4e", 0.2451, 0.5669, 0.4936], ["Pb", "4e", 0.5067, 0.0112, 0.3249], ["Cl", "4e", 0.0414, 0.1782, 0.0849], ["Cl", "4e", 0.2642, 0.689, 0.7213], ["Cl", "4e", 0.2707, 0.1567, 0.8118], ["Cl", "4e", 0.2755, 0.539, 0.9987], ["Cl", "4e", 0.4576, 0.1666, 0.0985]], "relaxed_in": "HSE06+D3", "starting_structure": "a measured one from the Crystallography Open Database"}, "notes_on_the_results": {"notes": ["It was stopped before it finished."]}, "run_times": {"this_calculation": ["Our DFT code, HSE06+D3 DFPT Γ-point phonons with their ground state, unfinished (32 atoms, 8 k-points): 6.8 h on 16 vCPUs (AMD EPYC)."]}}